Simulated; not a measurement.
{"formula": "Pb3Mg3(TeO6)(PO4)2", "space_group": "P321", "property": "spin–orbit splittings at the band edges", "method": {"name": "r²SCAN with spin–orbit coupling", "program": "dft", "known_error": "In our tests on 11 semiconductors with no atom heavier than tellurium, r²SCAN's split-off energies were typically 5% under the measured ones (in Carrier and Wei, arXiv:cond-mat/0403409), while its gaps are usually too narrow, and its spin splittings have had only one test against measurement (Sakano et al., arXiv:1205.3005)."}, "notes": ["The bands, and so the gap, were made self-consistent with spin–orbit coupling, with no atom moved.", "Coordinates of k are in the reciprocal axes of the conventional cell.", "The remaining notes are on the crystal's structure and ground state.", "The gap in r²SCAN is typically 20 to 30% too narrow, by our tests.", "With spin–orbit coupling a gap in r²SCAN is usually too narrow, so it needn't be nearer the real one than the gap without."], "values": {"r²SCAN_gap_without_the_coupling_eV": 3.91, "r²SCAN_gap_with_the_coupling_eV": 3.65, "valence_top_at": "near k = (0, 0, 0.17)", "conduction_bottom_at": "near k = (0.01, 0, 0.5)", "valence_spin_splitting_meV": 24, "conduction_spin_splitting_meV": 2, "conduction_spin_splitting_coefficient_α_eV_Å": 0.12}, "measured": ["Measured: band gap 4.96 eV (trigonal)."], "structure": {"cell": {"a": 8.426, "c": 5.217}, "sites": [["Pb", "3e", 0.4026, 0, 0], ["Mg", "3f", 0.7493, 0, 0.5], ["P", "2d", "1/3", "2/3", 0.5472], ["Te", "1a", 0, 0, 0], ["O", "2d", "1/3", "2/3", 0.2542], ["O", "6g", 0.0878, 0.213, 0.2147], ["O", "6g", 0.1954, 0.7199, 0.6576]], "relaxed_in": "r²SCAN", "starting_structure": "a measured one from the Crystallography Open Database"}, "ground_state": {"method": "r²SCAN", "program": "dft", "energy_above_hull_meV_per_atom": 0, "magnetic_order": "none"}, "notes_on_the_results": {"notes": ["Without the coupling, neither edge is a threefold level that lies clear of the other bands, so no split-off energy is given.", "Spins at the valence edge: the band's two branches lie 24 meV apart, with their spins along [0 0 1]. The edge is a valley away from the k-points at which time reversal makes them meet, so it has no linear coefficient. Of such points the band comes nearest to the edge at Γ, 44 meV lower, near which its branches part by 2αk, with α of 0.47 eV Å along [0 0 1] and next to nothing across it.", "Spins at the conduction edge: the band's two branches lie 2.2 meV apart. The edge lies 0.009 Å⁻¹ from A, where time reversal makes them meet, and under 1 meV lower than the band there. Near A they part by 2αk, with a linear coefficient α of 0.12 eV Å across [0 0 1] and next to nothing along it. The spins point towards the point or away from it, in a radial pattern. Their component along any one axis makes up at most 50% of their squared length, with each direction of k weighted by its splitting squared. Rashba's pattern makes up 0% of the spins' squared length, with the same weights."]}, "run_times": {"this_property": ["r²SCAN+SOC single point with band energies (23 atoms, 36 k-points, with a search for the band edges over many further k-points): 81 s on 16 vCPUs (AMD EPYC)."]}}